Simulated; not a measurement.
{"material": "Sn(100) on B-ended NbB₂(0001) (aluminium diboride structure)", "family": "metal films on borides", "design": {"metal": "Sn(100)", "substrate": "NbB2(0001):B"}, "interface": "Sn(100) on B-ended NbB₂(0001) (aluminium diboride structure)", "metal_structure": "β-tin", "model": "A clean film on a clean face, at 0 K. It is strained to a common cell with at least six of its atoms to a layer, and never to a smaller one or a multiple of that, even where the two lattices match, so it usually meets the face at many different sites. The work of adhesion is the work to part them, or twice the metal's surface energy if that is less. The contact angle follows from it by the Young–Dupré equation.", "method": "r²SCAN+rVV10 with PAW at 450 eV, in the DFT code. The learned potential PET-MAD searched for the face's reconstruction and the film's placing, and DFT relaxed the lowest that it found, with the ceramic's lower half held and the film's outer layers rigid. There is no dipole correction. Each material's crystal and surface energy, and an insulator's band edges, were calculated once beforehand, and aren't among this design's timed runs.", "check_against_measurements": {"summary": "The work of adhesion was compared with published wetting, mostly read at second hand (Samsonov 1973, Passerone 2006 and 2007, and others). Nearly all is of liquid drops, whose works were divided by 0.78, the median ratio of the liquids' measured tensions to the calculated surface energies. On 18 pairs, changes were 1.21 J/m² off, against 1.36 for predicting none. All 18 were calculated to wet fully, though 13 were measured at over 90°, perhaps on oxidised faces. Each value is then twice the metal's surface energy, whatever the substrate. With one disputed pair, Cu on TiB₂, the method is no better than predicting no change. The height is unchecked. Those pairs are all on TiB₂, ZrB₂ and HfB₂, so the other borides are unchecked, as are films of Sb, Bi and compounds.", "properties": {"work of adhesion": {"bar": "missed, with an error in a change of 1.21 J/m² where at most 0.45 was allowed, and 55% of signs right where 80% were needed", "least_change_taken_as_resolved": "1.3 J/m²"}}}, "known_limit": "The work to part is the strained film's, while the metal's surface energy is the unstrained one. The contact angle, the cap on the work of adhesion and any interface energy therefore mix the two, and may be biased where the strain changes the film's area by over 5%, as it does in this cell. The size of that bias wasn't calculated.", "caution": "Some of these results are doubtful; see the notes after them.", "work_of_adhesion_J_per_m2": 1.19, "work_to_part_J_per_m2": 1.68, "work_to_part_before_sides_relax_J_per_m2": 1.92, "work_to_part_by_PET_MAD_J_per_m2": 0.94, "given_back_as_sides_relax_J_per_m2": {"film": 0.23, "ceramic": 0.01}, "contact_angle_degrees": 0, "metal_surface_energy_J_per_m2": 0.59, "ceramic_surface_energy_mean_of_both_faces_J_per_m2": 3.32, "first_layer_above_highest_ceramic_atom_angstrom": 2.38, "first_layer_to_nearest_ceramic_atom": {"Sn–B": {"least_angstrom": 2.42, "mean_angstrom": 2.46, "film_atoms": 10, "film_atoms_near_the_least": 10, "near_means_within_angstrom": 0.35}, "Sn–Nb": {"least_angstrom": 4.27, "mean_angstrom": 4.32, "film_atoms": 10, "film_atoms_near_the_least": 10, "near_means_within_angstrom": 0.35}}, "in_the_top_angstrom_of_a_cell_of_the_bare_face": "2 B", "area_angstrom2": 99.9, "film_principal_strains": [0.0566, 0.021], "angle_as_laid_between_film_shortest_in_plane_bond_and_face_shortest_repeat_degrees": 14.6, "k_mesh": [4, 2, 1], "structure_relaxed_by_PET_MAD": {"cell_angstrom": [[-3.1, 5.369, 0.0], [-13.949, -8.053, 0.0], [0.0, 0.0, 30.264]], "elements": ["B", "B", "B", "B", "B", "B", "B", "B", "B", "B", "B", "B", "B", "B", "B", "B", "B", "B", "B", "B", "B", "B", "B", "B", "Nb", "Nb", "Nb", "Nb", "Nb", "Nb", "Nb", "Nb", "Nb", "Nb", "Nb", "Nb", "B", "B", "B", "B", "B", "B", "B", "B", "B", "B", "B", "B", "B", "B", "B", "B", "B", "B", "B", "B", "B", "B", "B", "B", "Nb", "Nb", "Nb", "Nb", "Nb", "Nb", "Nb", "Nb", "Nb", "Nb", "Nb", "Nb", "B", "B", "B", "B", "B", "B", "B", "B", "B", "B", "B", "B", "B", "B", "B", "B", "B", "B", "B", "B", "B", "B", "B", "B", "Nb", "Nb", "Nb", "Nb", "Nb", "Nb", "Nb", "Nb", "Nb", "Nb", "Nb", "Nb", "Sn", "Sn", "Sn", "Sn", "Sn", "Sn", "Sn", "Sn", "Sn", "Sn", "Sn", "Sn", "Sn", "Sn", "Sn", "Sn", "Sn", "Sn", "Sn", "Sn", "Sn", "Sn", "Sn", "Sn", "Sn", "Sn", "Sn", "Sn", "Sn", "Sn", "Sn", "Sn", "Sn", "Sn", "Sn", "Sn", "Sn", "Sn", "Sn", "Sn"], "positions_angstrom": [[-13.946, -4.474, 13.671], [-12.396, -7.159, 13.666], [-10.849, -4.464, 13.686], [-9.286, -1.783, 13.694], [-12.399, -1.782, 13.684], [-7.74, -4.466, 13.694], [-6.203, -1.795, 13.679], [-4.66, 0.896, 13.701], [-7.754, 0.888, 13.683], [-3.108, -1.793, 13.694], [-1.553, 0.894, 13.695], [-3.104, 3.583, 13.7], [-12.408, -3.584, 13.692], [-10.859, -6.272, 13.693], [-9.304, -3.571, 13.686], [-7.747, -0.899, 13.665], [-10.856, -0.886, 13.69], [-6.198, -3.583, 13.668], [-4.652, -0.889, 13.705], [-3.094, 1.796, 13.687], [-6.196, 1.79, 13.698], [-1.548, -0.888, 13.693], [-13.948, -6.262, 13.688], [-15.5, -3.577, 13.682], [-13.946, -2.681, 11.996], [-12.397, -5.364, 11.999], [-10.847, -2.688, 12.013], [-9.303, -0.001, 11.999], [-9.298, -5.372, 12.014], [-7.753, -2.686, 11.995], [-6.202, -0.001, 12.0], [-4.65, 2.687, 12.006], [-4.648, -2.683, 12.01], [-3.103, 0.002, 12.009], [-15.498, -5.368, 12.009], [-13.946, -8.05, 12.002], [-13.95, -4.475, 10.334], [-12.4, -7.159, 10.333], [-10.848, -4.472, 10.337], [-9.3, -1.789, 10.337], [-12.398, -1.788, 10.337], [-7.75, -4.474, 10.337], [-6.198, -1.79, 10.336], [-4.651, 0.896, 10.335], [-7.749, 0.896, 10.336], [-3.101, -1.789, 10.336], [-1.554, 0.894, 10.336], [-3.103, 3.579, 10.336], [-12.399, -3.579, 10.337], [-10.85, -6.263, 10.337], [-9.301, -3.58, 10.336], [-7.748, -0.895, 10.333], [-10.851, -0.896, 10.336], [-6.198, -3.58, 10.333], [-4.648, -0.894, 10.335], [-3.101, 1.79, 10.336], [-6.198, 1.791, 10.335], [-1.551, -0.894, 10.336], [-13.951, -6.265, 10.337], [-15.501, -3.581, 10.336], [-13.949, -2.684, 8.665], [-12.399, -5.369, 8.665], [-10.849, -2.684, 8.665], [-9.299, 0.0, 8.665], [-9.299, -5.369, 8.665], [-7.749, -2.684, 8.665], [-6.199, -0.0, 8.665], [-4.65, 2.684, 8.665], [-4.65, -2.684, 8.665], [-3.1, -0.0, 8.665], [-1.55, 2.684, 8.665], [0.0, 0.0, 8.665], [-13.949, -4.474, 6.991], [-12.399, -7.159, 6.991], [-10.85, -4.474, 6.991], [-9.3, -1.79, 6.991], [-12.399, -1.79, 6.991], [-7.75, -4.474, 6.991], [-6.2, -1.79, 6.991], [-4.65, 0.895, 6.991], [-7.75, 0.895, 6.991], [-3.1, -1.79, 6.991], [-1.55, 0.895, 6.991], [-3.1, 3.579, 6.991], [-12.398, -3.579, 6.991], [-10.848, -6.263, 6.991], [-9.298, -3.579, 6.991], [-7.749, -0.894, 6.991], [-10.848, -0.894, 6.991], [-6.199, -3.579, 6.991], [-4.649, -0.894, 6.991], [-3.099, 1.79, 6.991], [-6.199, 1.79, 6.991], [-1.549, -0.894, 6.991], [-13.948, -6.263, 6.991], [-15.498, -3.579, 6.991], [-13.949, -2.684, 5.5], [-12.399, -5.369, 5.5], [-10.849, -2.684, 5.5], [-9.299, 0.0, 5.5], [-9.299, -5.369, 5.5], [-7.749, -2.684, 5.5], [-6.199, 0.0, 5.5], [-4.65, 2.685, 5.5], [-4.65, -2.684, 5.5], [-3.1, 0.0, 5.5], [-15.498, -5.369, 5.5], [-13.949, -8.053, 5.5], [-6.736, 6.802, 16.015], [-8.926, 3.927, 16.028], [-12.117, 2.913, 16.054], [-14.825, 1.267, 16.048], [-17.266, -0.895, 16.068], [-5.424, 3.98, 16.006], [-7.473, 1.178, 16.041], [-10.616, 0.192, 16.054], [-13.336, -1.443, 16.048], [-15.774, -3.611, 16.055], [-3.534, 4.248, 19.018], [-6.32, 2.638, 19.029], [-9.106, 1.038, 19.018], [-11.901, -0.592, 19.034], [-14.695, -2.19, 19.035], [-5.142, 6.898, 19.027], [-7.928, 5.289, 19.028], [-10.722, 3.686, 19.023], [-13.504, 2.061, 19.039], [-16.307, 0.457, 19.029], [-6.161, 6.308, 21.831], [-8.951, 4.698, 21.831], [-11.74, 3.087, 21.831], [-14.53, 1.476, 21.831], [-17.32, -0.134, 21.831], [-5.309, 3.221, 21.831], [-8.098, 1.611, 21.831], [-10.888, 0.0, 21.831], [-13.678, -1.611, 21.831], [-16.468, -3.221, 21.831], [-3.216, 4.429, 24.764], [-6.006, 2.819, 24.764], [-8.796, 1.208, 24.764], [-11.586, -0.403, 24.764], [-14.375, -2.013, 24.764], [-5.464, 6.711, 24.764], [-8.253, 5.101, 24.764], [-11.043, 3.49, 24.764], [-13.833, 1.879, 24.764], [-16.623, 0.269, 24.764]]}, "structure_relaxed_by_DFT": {"cell_angstrom": [[-3.1, 5.369, 0.0], [-13.949, -8.053, 0.0], [0.0, 0.0, 30.264]], "elements": ["B", "B", "B", "B", "B", "B", "B", "B", "B", "B", "B", "B", "B", "B", "B", "B", "B", "B", "B", "B", "B", "B", "B", "B", "Nb", "Nb", "Nb", "Nb", "Nb", "Nb", "Nb", "Nb", "Nb", "Nb", "Nb", "Nb", "B", "B", "B", "B", "B", "B", "B", "B", "B", "B", "B", "B", "B", "B", "B", "B", "B", "B", "B", "B", "B", "B", "B", "B", "Nb", "Nb", "Nb", "Nb", "Nb", "Nb", "Nb", "Nb", "Nb", "Nb", "Nb", "Nb", "B", "B", "B", "B", "B", "B", "B", "B", "B", "B", "B", "B", "B", "B", "B", "B", "B", "B", "B", "B", "B", "B", "B", "B", "Nb", "Nb", "Nb", "Nb", "Nb", "Nb", "Nb", "Nb", "Nb", "Nb", "Nb", "Nb", "Sn", "Sn", "Sn", "Sn", "Sn", "Sn", "Sn", "Sn", "Sn", "Sn", "Sn", "Sn", "Sn", "Sn", "Sn", "Sn", "Sn", "Sn", "Sn", "Sn", "Sn", "Sn", "Sn", "Sn", "Sn", "Sn", "Sn", "Sn", "Sn", "Sn", "Sn", "Sn", "Sn", "Sn", "Sn", "Sn", "Sn", "Sn", "Sn", "Sn"], "positions_angstrom": [[-13.946, -4.474, 13.636], [-12.396, -7.158, 13.622], [-10.844, -4.467, 13.651], [-9.287, -1.79, 13.654], [-12.398, -1.785, 13.65], [-7.741, -4.474, 13.654], [-6.203, -1.786, 13.648], [-4.657, 0.895, 13.656], [-7.748, 0.895, 13.652], [-3.103, -1.792, 13.639], [-1.551, 0.89, 13.638], [-3.102, 3.588, 13.648], [-12.402, -3.585, 13.653], [-10.854, -6.273, 13.653], [-9.3, -3.576, 13.645], [-7.749, -0.896, 13.623], [-10.853, -0.894, 13.648], [-6.198, -3.58, 13.631], [-4.654, -0.884, 13.659], [-3.095, 1.792, 13.639], [-6.19, 1.787, 13.646], [-1.544, -0.889, 13.664], [-13.949, -6.263, 13.653], [-15.502, -3.573, 13.649], [-13.945, -2.679, 11.977], [-12.395, -5.361, 11.983], [-10.844, -2.69, 11.986], [-9.306, 0.0, 11.983], [-9.297, -5.377, 11.986], [-7.754, -2.687, 11.977], [-6.208, 0.0, 11.973], [-4.643, 2.686, 11.985], [-4.648, -2.684, 11.994], [-3.101, -0.001, 11.987], [-15.495, -5.367, 11.99], [-13.941, -8.044, 11.973], [-13.948, -4.474, 10.328], [-12.398, -7.158, 10.326], [-10.847, -4.472, 10.331], [-9.298, -1.79, 10.333], [-12.397, -1.788, 10.331], [-7.749, -4.475, 10.332], [-6.199, -1.79, 10.333], [-4.65, 0.896, 10.33], [-7.75, 0.895, 10.333], [-3.101, -1.79, 10.332], [-1.552, 0.896, 10.328], [-3.1, 3.579, 10.329], [-12.398, -3.579, 10.332], [-10.849, -6.264, 10.333], [-9.3, -3.58, 10.33], [-7.748, -0.895, 10.327], [-10.85, -0.895, 10.331], [-6.198, -3.58, 10.328], [-4.647, -0.894, 10.331], [-3.098, 1.791, 10.332], [-6.198, 1.792, 10.33], [-1.549, -0.893, 10.332], [-13.948, -6.262, 10.333], [-15.498, -3.579, 10.333], [-13.949, -2.684, 8.665], [-12.399, -5.369, 8.665], [-10.849, -2.684, 8.665], [-9.299, 0.0, 8.665], [-9.299, -5.369, 8.665], [-7.749, -2.684, 8.665], [-6.199, 0.0, 8.665], [-4.65, 2.684, 8.665], [-4.65, -2.684, 8.665], [-3.1, 0.0, 8.665], [-1.55, 2.684, 8.665], [0.0, 0.0, 8.665], [-13.949, -4.474, 6.991], [-12.399, -7.159, 6.991], [-10.85, -4.474, 6.991], [-9.3, -1.79, 6.991], [-12.399, -1.79, 6.991], [-7.75, -4.474, 6.991], [-6.2, -1.79, 6.991], [-4.65, 0.895, 6.991], [-7.75, 0.895, 6.991], [-3.1, -1.79, 6.991], [-1.55, 0.895, 6.991], [-3.1, 3.579, 6.991], [-12.398, -3.579, 6.991], [-10.848, -6.263, 6.991], [-9.298, -3.579, 6.991], [-7.749, -0.894, 6.991], [-10.848, -0.894, 6.991], [-6.199, -3.579, 6.991], [-4.649, -0.894, 6.991], [-3.099, 1.79, 6.991], [-6.199, 1.79, 6.991], [-1.549, -0.894, 6.991], [-13.948, -6.263, 6.991], [-15.498, -3.579, 6.991], [-13.949, -2.684, 5.5], [-12.399, -5.369, 5.5], [-10.849, -2.684, 5.5], [-9.299, 0.0, 5.5], [-9.299, -5.369, 5.5], [-7.749, -2.684, 5.5], [-6.199, 0.0, 5.5], [-4.65, 2.685, 5.5], [-4.65, -2.684, 5.5], [-3.1, 0.0, 5.5], [-15.498, -5.369, 5.5], [-13.949, -8.053, 5.5], [-6.483, 6.842, 16.017], [-9.011, 3.982, 16.037], [-12.187, 3.059, 16.065], [-14.835, 1.371, 16.045], [-17.234, -0.735, 16.067], [-5.577, 3.792, 16.003], [-7.637, 1.188, 16.061], [-10.735, 0.3, 16.054], [-13.406, -1.363, 16.053], [-15.83, -3.499, 16.052], [-3.636, 4.172, 18.872], [-6.414, 2.569, 18.913], [-9.172, 0.982, 18.902], [-11.978, -0.654, 18.957], [-14.807, -2.257, 18.956], [-5.054, 6.939, 18.936], [-7.834, 5.318, 18.861], [-10.61, 3.734, 18.932], [-13.404, 2.099, 18.966], [-16.247, 0.491, 18.911], [-6.154, 6.294, 21.677], [-8.943, 4.684, 21.677], [-11.733, 3.073, 21.677], [-14.523, 1.462, 21.677], [-17.313, -0.148, 21.677], [-5.301, 3.207, 21.677], [-8.091, 1.596, 21.677], [-10.881, -0.014, 21.677], [-13.67, -1.625, 21.677], [-16.46, -3.235, 21.677], [-3.209, 4.415, 24.61], [-5.999, 2.804, 24.61], [-8.788, 1.194, 24.61], [-11.578, -0.417, 24.61], [-14.368, -2.027, 24.61], [-5.456, 6.697, 24.61], [-8.246, 5.086, 24.61], [-11.036, 3.476, 24.61], [-13.826, 1.865, 24.61], [-16.615, 0.254, 24.61]]}, "work_of_adhesion_is_capped": "The calculated work to part is larger than the metal's own work of cohesion, so the work of adhesion is the latter. The work to part is the interface's, and a margin of under about 0.1 J/m² doesn't settle which would break first.", "notes_on_the_results": {"warnings": ["The first layer's atoms have moved sideways against one another by 0.6 Å in rms, so that layer has turned or rearranged under the rest of the film, and the results are for that structure. In PET-MAD this placing takes 0.94 J/m² to part, against a median of 0.93 for all 16."]}, "run_times": ["search of a film's placings with PET-MAD (148 atoms): 66 s on 16 vCPUs (AMD EPYC).", "r²SCAN+rVV10 relaxation of a slab, 5 runs (40 to 148 atoms): 60 to 329 s each on 16 vCPUs (AMD EPYC)."]}